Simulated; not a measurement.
{"formula": "C16H12Cl2N4Zn", "space_group": "P-1", "property": "effective masses", "method": {"name": "r²SCAN+rVV10 without spin–orbit coupling or phonons, as the bare bands' conductivity masses, averaged over each edge's carriers at 300 K", "program": "The DFT code and BoltzTraP2 26.3.1"}, "notes": ["A carrier's mass is the harmonic mean over directions.", "The distance to the next band is the least at one k-point, among the states within 0.1 eV of the edge.", "Values are capped at 50 mₑ. A heavier mass is only rough, and the interpolation's noise can make it far too light.", "Coordinates of k are in the reciprocal axes of the conventional cell.", "The remaining notes are on the crystal's structure and ground state.", "In a crystal of molecules, the gap in r²SCAN+rVV10 was typically 35 to 45% narrower than by G₀W₀ in our tests."], "structure": {"cell": {"a": 7.854, "b": 8.758, "c": 11.67, "alpha": 83.31, "beta": 87.29, "gamma": 72.96}, "sites": [["Zn", "2i", 0.1464, 0.3361, 0.2448], ["C", "2i", 0.2042, 0.1577, 0.4721], ["C", "2i", 0.2337, 0.4741, 0.0189], ["C", "2i", 0.231, 0.9867, 0.9825], ["C", "2i", 0.2783, 0.096, 0.5813], ["C", "2i", 0.2642, 0.6633, 0.5023], ["C", "2i", 0.3239, 0.4926, 0.9133], ["C", "2i", 0.2951, 0.8526, 0.0591], ["C", "2i", 0.3258, 0.0122, 0.88], ["C", "2i", 0.341, 0.595, 0.6102], ["C", "2i", 0.3408, 0.7585, 0.4282], ["C", "2i", 0.4261, 0.2795, 0.4299], ["C", "2i", 0.4488, 0.2362, 0.0701], ["C", "2i", 0.4829, 0.9023, 0.8533], ["C", "2i", 0.4583, 0.7395, 0.0355], ["C", "2i", 0.5015, 0.2122, 0.5401], ["C", "2i", 0.4931, 0.6231, 0.6441], ["N", "2i", 0.2762, 0.2475, 0.398], ["N", "2i", 0.2943, 0.3488, 0.0957], ["N", "2i", 0.4245, 0.1206, 0.6145], ["N", "2i", 0.4755, 0.3902, 0.8867], ["H", "2i", 0.0872, 0.1312, 0.4441], ["H", "2i", 0.1139, 0.5651, 0.0417], ["H", "2i", 0.1076, 0.0753, 0.0021], ["H", "2i", 0.1464, 0.6362, 0.4763], ["H", "2i", 0.2151, 0.0227, 0.6404], ["H", "2i", 0.2679, 0.5975, 0.8526], ["H", "2i", 0.2247, 0.8318, 0.1388], ["H", "2i", 0.2745, 0.1207, 0.8219], ["H", "2i", 0.2796, 0.5174, 0.6658], ["H", "2i", 0.2859, 0.8101, 0.3441], ["H", "2i", 0.446, 0.4342, 0.2743], ["H", "2i", 0.4448, 0.0757, 0.2253], ["Cl", "2i", -0.0022, 0.5927, 0.2619], ["Cl", "2i", -0.0021, 0.1588, 0.2266]], "relaxed_in": "r²SCAN+rVV10", "starting_structure": "a measured one from the Crystallography Open Database"}, "values": {"electron_mass_mₑ": 3.2, "electron_masses_by_direction_mₑ": {"at 14° from b": 1.5, "at 14° from the normal to the bc plane": 3.8, "normal to the ab plane": "over 50"}, "electron_density_of_states_mass_mₑ": 3.9, "effective_density_of_conduction_states_at_300_K_per_cm3": 1.9e+20, "conduction_bottom_at": "zone-boundary point k = (0, 0.5, 0.5)", "distance_to_the_next_conduction_band_eV": 0.14, "hole_mass_mₑ": 8.0, "hole_masses_by_direction_mₑ": {"at 7° from [011]": 3.2, "at 12° from [11−1]": 19, "at 15° from the normal to the bc plane": "over 50"}, "hole_density_of_states_mass_mₑ": 9.0, "effective_density_of_valence_states_at_300_K_per_cm3": 6.8e+20, "valence_top_at": "Γ", "distance_to_the_next_valence_band_eV": 0.0}, "ground_state": {"method": "r²SCAN+rVV10", "program": "dft", "energy_above_hull_meV_per_atom": 232, "magnetic_order": "none"}, "notes_on_the_results": {"notes": ["Electrons, whose edge lies at the zone-boundary point k = (0, 0.5, 0.5): 1.46 mₑ at 14° from b, 3.75 at 14° from the normal to the bc plane and 7200 normal to the ab plane, with a harmonic mean of 3.15. Their density-of-states mass, with all bands and valleys, is 3.86 mₑ. At the edge's own wavevector, the next band lies 0.22 eV higher. Among the states within 0.1 eV of the edge, that vertical distance falls to about 0.14 eV.", "Holes, whose edge lies at Γ: 3.25 mₑ at 7° from [011], 19.1 at 12° from [11−1] and 66 at 15° from the normal to the bc plane, with a harmonic mean of 7.99. Their density-of-states mass, with all bands and valleys, is 9.03 mₑ. At the edge's own wavevector, the next band lies 0.14 eV lower. Among the states within 0.1 eV of the edge, that vertical distance falls to zero.", "The remaining notes are on the crystal's structure and ground state.", "Its volume ends 6% smaller than in the measured structure from which it began. The calculation leaves out thermal and zero-point expansion."], "on_the_method": {"known_error": "We have no test on crystals of molecules or on bands as narrow as its electrons' and holes', whose masses depend strongly on the functional, and whose real carriers often hop as small polarons."}}, "run_times": {"this_property": ["r²SCAN+rVV10 single point with band energies, 6 runs (70 atoms, 12 k-points): from 18 s (bands at 1 k-point) to 2.8 min (bands at 320 k-points) on 16 vCPUs, summing to 10 min.", "BoltzTraP2, band interpolation and Boltzmann transport (70 atoms, 10 bands, 568 irreducible k-points): 6 s on 4 vCPUs (AMD EPYC).", "Together these used 2.7 vCPU-hours."]}}